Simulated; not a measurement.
{"formula": "MnRhSn4", "space_group": "I422", "property": "orbital make-up of the electronic states", "method": {"name": "r²SCAN, with Löwdin's projections of the states", "program": "our DFT code", "known_error": "In our tests on 61 crystals, our DFT code and VASP agreed within 0.05 eV on a centre and 1 point on a share nine times in ten, but another choice of orbitals often changes a share by 10 to 60% of itself, and typically moves a centre by 0.1 eV, or by 0.3 for an early metal's d and 0.7 for a metal's p."}, "notes": ["Our DFT code projects the states on free atoms' orbitals, made orthogonal by Löwdin's method, and our own script averages over energy, so counts and shares are approximate.", "A shell's centre is the mean energy of the middle 80% of its filled states, over all its element's atoms, and its marks are the means around their 10% and 90% points. Its count includes its share of the bonds, so a formally empty shell has one too.", "Energies are from the Fermi level, and states are counted down to −12 eV, or −17 for Sn 5s and Sn 5p. A shell may have gaps between its marks, so its centre is a mean and needn't be a level. Weight in a distant band can pull a mark far out, and the centre too.", "Densities of states are of both spins, and are converged to about 5%, except beside narrow peaks and in dips. Those at the Fermi level are averaged over about 0.1 eV, so beside a steep edge they take in its tail.", "The rest of the states lies in shells that aren't named, such as most elements' outer s, or in no orbital, as between the atoms. Most metals' empty p shells aren't projected on, so their neighbours' counts and shares take in part of that weight.", "These states are calculated without spin–orbit coupling, which would split Sn 5p.", "The remaining notes are on the crystal's structure and ground state.", "r²SCAN puts grey tin, the reference for Sn, about 0.1 eV per atom too far below white tin, the metal (against the real difference in Mehl et al., arXiv:2010.07168). So a metal's formation energy can be about 0.1 eV too high for each Sn atom, as our fit to measured intermetallics also finds, with a wide scatter. That changes its energy above the hull only where elemental Sn is a competing phase.", "r²SCAN can give a metal moments that are too large, or that the real one lacks, and can choose the wrong order."], "structure": {"cell": {"a": 6.63, "c": 5.51}, "sites": [["Mn", "2a", 0, 0, 0], ["Rh", "2b", 0, 0, 0.5], ["Sn", "8j", 0.3398, 0.8398, 0.25]], "relaxed_in": "r²SCAN", "starting_structure": "a calculated one from the Open Quantum Materials Database"}, "values": {"filled_shells": {"Mn 3d": {"electrons_per_atom": 5.7, "centre_eV": -2.91, "lower_mark_eV": -4.6, "upper_mark_eV": -0.9}, "Rh 4d": {"electrons_per_atom": 8.5, "centre_eV": -2.9, "lower_mark_eV": -4.9, "upper_mark_eV": -1.2}, "Sn 5s": {"electrons_per_atom": 1.5, "centre_eV": -7.3, "lower_mark_eV": -10.5, "upper_mark_eV": -2.4}, "Sn 5p": {"electrons_per_atom": 2.5, "centre_eV": -3.73, "lower_mark_eV": -8.6, "upper_mark_eV": -0.8}}, "states_at_the_fermi_level_per_eV_per_atom": 0.32, "mean_states_per_eV_per_atom_in_ranges_from_the_fermi_level": {"−1.5 to 0 eV": 0.5, "−0.3 to 0 eV": 0.41, "0 to 0.3 eV": 0.32, "0 to 1.5 eV": 0.55}, "shares_at_the_fermi_level_percent": {"Sn 5p": 37, "Mn 3d": 23, "Rh 4d": 21, "Sn 5s": 15, "the rest": 4}, "states_at_the_fermi_level_per_eV_per_atom_of_its_element": {"Mn 3d": 0.43, "Rh 4d": 0.39, "Sn 5s": 0.073, "Sn 5p": 0.18}}, "ground_state": {"method": "r²SCAN", "program": "our DFT code", "energy_above_hull_meV_per_atom": 63, "magnetic_order": "antiferromagnetic"}, "notes_on_the_results": {"notes": ["Within 1.5 eV of the Fermi level the density of states, per eV and atom and averaged over about 0.1 eV, is highest (0.75) at +1.15 eV. Within 1.5 eV of the Fermi level it is lowest (0.29) at +0.05 eV."]}, "run_times": {"this_property": ["Our DFT code, r²SCAN single point with density of states (12 atoms, 252 k-points, 1,200-point k-mesh for the density of states, spin-polarised): 1.9 min on 16 vCPUs (AMD EPYC)."]}}